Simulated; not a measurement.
{"formula": "KLiMgCl4", "space_group": "P2_1/m", "property": "band gap", "method": {"name": "HSE06, without phonons or spin–orbit coupling, but for the values that name the coupling", "program": "dft"}, "notes": ["Coordinates of k are in the reciprocal axes of the conventional cell."], "values": {"band_gap_eV": 6.3, "gap_type": "indirect, but nearly direct", "valence_top_at": "zone-boundary point k = (0, 0, 0.5)", "conduction_bottom_at": "Γ", "least_direct_gap_eV": 6.32, "least_direct_gap_at": "Γ", "band_gap_with_spin_orbit_eV": 6.3}, "structure": {"cell": {"a": 6.221, "b": 6.969, "c": 8.105, "beta": 101.42}, "sites": [["K", "2e", 0.2183, 0.25, 0.0719], ["Li", "2e", 0.3047, 0.25, 0.6603], ["Mg", "2e", 0.7997, 0.25, 0.6456], ["Cl", "2e", 0.4866, 0.25, 0.4332], ["Cl", "2e", 0.6214, 0.25, 0.8802], ["Cl", "4f", 0.0619, 0.0056, 0.7212]], "relaxed_in": "r²SCAN+rVV10", "starting_structure": "a calculated one from the Alexandria database"}, "ground_state": {"method": "r²SCAN+rVV10", "program": "dft", "energy_above_hull_meV_per_atom": 99, "band_gap_eV": 5.59, "magnetic_order": "none"}, "notes_on_the_results": {"notes": ["Spin–orbit coupling doesn't change the gap in r²SCAN on this structure, and so is taken not to change HSE06's."], "on_the_method": {"known_error": "In our tests on 19 halides to which it gave over 6 eV, HSE06 was 2 eV narrower than the measured gap on average."}}, "run_times": {"this_property": ["HSE06 single point with band energies (14 atoms, 18 k-points, bands at 6 k-points): 7 s on 16 vCPUs (AMD EPYC).", "r²SCAN single point (14 atoms, 30 k-points): 5 s on 4 vCPUs (AMD EPYC).", "r²SCAN single point (14 atoms, 120 k-points): 7 s on 16 vCPUs (Intel Xeon).", "r²SCAN single point with band energies (14 atoms, 30 k-points, bands at 74 k-points): 4 s on 16 vCPUs (AMD EPYC).", "r²SCAN single point with band energies (14 atoms, 30 k-points, bands at 10 k-points): 6 s on 4 vCPUs (AMD EPYC).", "r²SCAN+SOC single point with band energies (14 atoms, 30 k-points, with a search for the band edges over many further k-points): 11 s on 16 vCPUs (Intel Xeon).", "Together these used 8.5 vCPU-minutes.", "Of these, the runs added for a study of the band edges with spin–orbit coupling (methods run: r²SCAN, r²SCAN+SOC) used 6.6 vCPU-minutes.", "A calculation may also rest on runs that weren't added for it."]}}